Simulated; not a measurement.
{"material": "amorphous SiO₂/largely crystalline HfO₂ with an oxide layer of 50% Ge and 50% V, at 3.6×10¹⁴ cations/cm²", "family": "thinner and thicker dipole layers between amorphous silica and largely crystalline hafnia", "design": {"dopant": "V", "codopant": "Ge", "share": 50, "cations": 4}, "added_cations_1e14_per_cm2": {"Ge": 1.81, "V": 1.81}, "method": "Learned potentials made this structure. NEP89 quenched the two films, and PET-MAD relaxed them, and then, with every mass set to 25 u, melted the middle of the stack at 5000 K, held it at 3200 K for 4.5 ps, cooled it to 1400 K in 9 ps and then to 100 K, and relaxed it. r²SCAN at 500 eV (PAW, Γ point, dipole correction) then relaxed it for up to 12 steps, towards 0.12 eV/Å. Atoms tagged 0 stayed where the potentials put them, and those tagged 2 moved as one body. The undoped stacks' and crystalline oxides' values were calculated beforehand in the DFT code, with the same PAW files. A threshold shift is the vacuum step of a blank, which is the same stack with a layer of HfO₂, less this stack's. The blank's layer has as many cations as this one. What HSE06 adds to the blank is taken from a blank with eight. No cell was tested for whether bonds still join the silica to the hafnia.", "check_against_measurements": "At this dose the method failed its check. With La, Al and Y, mean shifts from the blank were 0.165 V off, where predicting no shift gives 0.166, though the three came out in the measured order. From the stack with no layer, which wasn't the check's zero, they were 0.05 V off. The measured values were interpolated or scaled from other doses, and the other elements and quantities are unchecked at this one. No measured shift was compared for Ge. No measured shift was compared for V.", "limits": "There is no silicon channel, gate metal or fixed charge, and the layer was put at the interface by hand. The potentials have no explicit long-range electrostatics. PET-MAD's energies favour large dipoles more than r²SCAN's do, so it probably exaggerates differences between layers. The slab's free faces can set its gap. The melt's height is fixed by an assumed volume for each oxide, which the added thickness mostly repeats.", "note": "This is one small glass. Its step scatters from glass to glass by 0.6 to 1.2 V, depending on the layer, so only the mean of many is a prediction. A state's shares are as the DFT code divides it among the atoms, and another division would give other shares.", "zero_of_the_shifts": "The blank only adds HfO₂ to HfO₂, which should shift nothing, yet its vacuum step lies 0.21 ± 0.05 V from that of the stack with no layer, for an unknown cause. So the zero of these shifts is unsure by about that much, and those from the blank were mostly more negative than the measured ones. This layer's mean shift is negative from the blank and positive from the stack with no layer, so the calculation doesn't show which way it moves a threshold.", "threshold_shift_of_all_cells_V": {"mean": -0.14, "standard_error": 0.072, "cells": 121, "mean_from_the_stack_with_no_layer": 0.063}, "r2SCAN": {"vacuum_step_hafnia_less_silica_eV": -2.059, "slab_gap_eV": 2.793, "highest_filled_state_shares": {"Si": 0.0, "O": 0.95, "Hf": 0.04, "V": 0.0, "Ge": 0.0}, "lowest_empty_state_shares": {"Si": 0.0, "O": 0.28, "Hf": 0.04, "V": 0.68, "Ge": 0.01}, "threshold_shift_V": 0.619, "largest_force_left_eV_per_angstrom": 0.089, "dopants": {"Ge": {"effective_coordination_number": 4.73, "oxygen_bond_angstrom": 1.814, "share_of_its_oxygens_on_Si": 0.11, "share_of_its_oxygens_on_Hf": 0.78}, "V": {"effective_coordination_number": 3.78, "oxygen_bond_angstrom": 1.713, "share_of_its_oxygens_on_Si": 0.12, "share_of_its_oxygens_on_Hf": 0.75}}, "Si_O_Si_bridges": 46, "oxygens_on_one_Si": 5, "O_O_bonds": 0}, "structure_from_the_learned_potentials": {"cell_angstrom": [10.5, 10.5, 28.0], "elements": "Si Si Si O O Si O Si O O O O O Si O Si O Si O O O Si O O Si O O O O O Si Si Si O Si Si O Si O O O O Si O Si O O O O O Si Si O O O Si Si O O O Si O O Si O O O O O O O O O O Hf O Hf Hf Hf O O Hf O O O O O O Hf Hf O Hf Hf O O Hf Hf O O Hf Hf Hf O O O Hf O Hf O Hf Hf O O O O O Hf O O Hf O O O O O O O O O O Hf O O O O O Hf O O Hf O O O Hf O O O O V O V Ge O O Ge O O", "tags": "0111111110000101010111011111001000110011111001111100000000010000100101112111222211211221122121221212212121112212111211221111212112112221212222211111111111111", "positions_angstrom": [[6.223, 4.49, 6.487], [5.887, 4.314, 9.521], [8.291, 2.783, 10.403], [3.07, 2.132, 11.814], [6.632, 8.658, 12.87], [1.571, 5.677, 10.556], [1.041, 4.969, 9.196], [10.425, 7.192, 12.445], [0.318, 5.869, 11.583], [4.187, 0.811, 5.836], [7.568, 8.087, 5.938], [6.368, 3.982, 8.015], [7.666, 4.291, 5.739], [5.844, 4.652, 13.707], [9.73, 7.758, 7.419], [3.36, 0.491, 11.642], [4.166, 2.169, 8.031], [7.754, 2.283, 13.381], [9.373, 4.705, 7.674], [8.232, 2.158, 11.872], [4.652, 10.238, 12.478], [5.796, 9.44, 11.656], [4.89, 8.663, 6.292], [0.686, 7.152, 13.864], [7.321, 7.2, 12.448], [5.38, 5.846, 9.622], [7.323, 7.094, 10.82], [6.935, 10.192, 10.776], [3.679, 10.112, 8.13], [10.27, 10.38, 7.147], [7.431, 0.107, 9.281], [9.988, 9.17, 8.161], [6.169, 7.696, 6.747], [6.127, 0.39, 8.312], [6.044, 7.291, 9.827], [3.765, 3.558, 11.494], [9.416, 6.224, 5.39], [9.2, 7.764, 5.884], [9.73, 3.391, 10.04], [2.67, 4.731, 11.279], [4.767, 3.996, 12.701], [0.274, 8.463, 11.447], [1.487, 8.677, 10.327], [8.571, 9.499, 8.838], [10.389, 3.931, 8.686], [5.111, 8.332, 10.66], [8.107, 1.573, 9.36], [7.21, 3.984, 10.393], [2.166, 7.178, 10.239], [4.29, 10.157, 15.466], [9.216, 4.729, 6.043], [3.746, 9.859, 6.51], [6.428, 7.874, 8.371], [5.076, 3.48, 5.882], [2.205, 9.547, 5.969], [0.645, 10.102, 5.814], [0.906, 2.618, 6.144], [0.977, 9.071, 8.781], [0.717, 1.18, 5.342], [4.68, 3.472, 10.157], [3.995, 2.358, 6.41], [5.842, 6.102, 6.449], [2.51, 2.918, 6.018], [4.596, 0.791, 8.793], [4.434, 0.766, 10.351], [0.59, 2.769, 7.764], [10.373, 3.712, 5.467], [2.408, 9.894, 10.832], [10.183, 8.895, 5.118], [8.857, 7.166, 12.879], [6.596, 1.237, 13.818], [7.211, 3.741, 13.799], [9.786, 4.615, 21.059], [4.564, 1.083, 19.183], [7.799, 4.674, 17.818], [3.404, 6.594, 16.816], [1.037, 0.48, 21.352], [6.286, 8.388, 22.449], [2.782, 3.142, 22.452], [6.286, 9.862, 21.06], [4.498, 6.043, 19.143], [9.719, 2.072, 18.786], [6.285, 1.89, 20.867], [0.908, 0.842, 19.252], [4.624, 8.674, 19.045], [4.534, 1.845, 22.824], [1.036, 1.85, 22.824], [1.461, 9.493, 15.412], [6.434, 2.021, 18.696], [9.786, 3.144, 22.452], [2.787, 9.865, 21.066], [9.994, 7.307, 18.724], [6.283, 3.141, 22.451], [9.628, 5.358, 17.098], [1.036, 7.098, 22.825], [9.789, 8.393, 22.453], [4.374, 10.153, 17.658], [2.786, 1.892, 20.866], [6.394, 9.111, 17.114], [4.535, 0.478, 21.351], [4.533, 5.727, 21.345], [6.256, 0.042, 15.273], [6.289, 7.139, 20.862], [6.459, 6.136, 17.252], [8.031, 1.846, 22.823], [1.046, 9.838, 17.569], [8.351, 2.688, 17.041], [2.575, 2.23, 18.746], [8.037, 7.096, 22.818], [1.035, 5.732, 21.349], [6.182, 7.446, 18.79], [1.032, 4.292, 22.878], [8.104, 3.243, 19.33], [0.756, 3.338, 18.288], [5.978, 3.747, 17.969], [4.534, 4.287, 22.873], [1.85, 7.188, 15.441], [1.08, 6.017, 19.236], [9.792, 1.895, 20.868], [2.786, 8.391, 22.451], [2.417, 0.234, 13.16], [9.102, 1.822, 14.162], [1.001, 8.65, 19.25], [8.047, 0.6, 18.907], [8.034, 4.288, 22.874], [8.162, 5.973, 19.249], [9.788, 9.865, 21.065], [3.206, 8.129, 14.096], [8.148, 0.138, 16.042], [6.285, 4.612, 21.059], [2.689, 7.295, 18.708], [9.634, 8.977, 17.37], [4.537, 7.094, 22.818], [2.784, 7.142, 20.865], [9.796, 7.144, 20.866], [0.888, 7.418, 17.128], [8.034, 5.727, 21.347], [7.975, 8.424, 19.017], [2.782, 4.615, 21.063], [8.035, 0.477, 21.352], [4.538, 9.535, 22.876], [8.034, 9.537, 22.877], [1.038, 9.541, 22.882], [4.606, 5.038, 17.041], [10.321, 1.004, 17.057], [0.023, 3.159, 15.702], [5.83, 1.126, 16.91], [3.357, 3.655, 17.734], [2.853, 9.727, 14.428], [2.664, 0.84, 17.384], [0.512, 4.346, 16.725], [9.239, 1.689, 15.864], [6.392, 6.083, 13.151], [2.84, 8.909, 17.434], [8.057, 9.667, 17.7], [5.162, 4.743, 15.162], [1.612, 5.141, 15.761]]}, "structure_after_r2SCAN": {"cell_angstrom": [10.5, 10.5, 28.0], "elements": "Si Si Si O O Si O Si O O O O O Si O Si O Si O O O Si O O Si O O O O O Si Si Si O Si Si O Si O O O O Si O Si O O O O O Si Si O O O Si Si O O O Si O O Si O O O O O O O O O O Hf O Hf Hf Hf O O Hf O O O O O O Hf Hf O Hf Hf O O Hf Hf O O Hf Hf Hf O O O Hf O Hf O Hf Hf O O O O O Hf O O Hf O O O O O O O O O O Hf O O O O O Hf O O Hf O O O Hf O O O O V O V Ge O O Ge O O", "tags": "0111111110000101010111011111001000110011111001111100000000010000100101112111222211211221122121221212212121112212111211221111212112112221212222211111111111111", "positions_angstrom": [[6.223, 4.49, 6.487], [5.919, 4.311, 9.525], [8.322, 2.746, 10.335], [3.12, 2.163, 11.803], [6.757, 8.74, 12.899], [1.595, 5.691, 10.53], [1.052, 4.97, 9.185], [10.536, 7.22, 12.455], [0.346, 5.9, 11.562], [4.187, 0.811, 5.836], [7.568, 8.087, 5.938], [6.368, 3.982, 8.015], [7.666, 4.291, 5.739], [6.01, 4.656, 13.562], [9.73, 7.758, 7.419], [3.391, 0.522, 11.625], [4.166, 2.169, 8.031], [7.926, 2.27, 13.267], [9.373, 4.705, 7.674], [8.308, 2.024, 11.751], [4.707, 10.244, 12.487], [5.876, 9.477, 11.653], [4.89, 8.663, 6.292], [0.872, 7.144, 13.831], [7.457, 7.27, 12.437], [5.493, 5.856, 9.714], [7.464, 7.206, 10.808], [6.98, 10.245, 10.764], [3.679, 10.112, 8.13], [10.27, 10.38, 7.147], [7.449, 0.127, 9.244], [9.988, 9.17, 8.161], [6.169, 7.696, 6.747], [6.127, 0.39, 8.312], [6.139, 7.311, 9.849], [3.799, 3.595, 11.463], [9.416, 6.224, 5.39], [9.2, 7.764, 5.884], [9.752, 3.394, 10.042], [2.692, 4.76, 11.275], [4.856, 4.051, 12.615], [0.359, 8.496, 11.468], [1.532, 8.693, 10.307], [8.571, 9.499, 8.838], [10.389, 3.931, 8.686], [5.2, 8.328, 10.712], [8.136, 1.59, 9.237], [7.226, 3.929, 10.397], [2.199, 7.188, 10.209], [4.731, 9.946, 15.33], [9.216, 4.729, 6.043], [3.746, 9.859, 6.51], [6.428, 7.874, 8.371], [5.076, 3.48, 5.882], [2.205, 9.547, 5.969], [0.645, 10.102, 5.814], [0.906, 2.618, 6.144], [0.977, 9.071, 8.781], [0.717, 1.18, 5.342], [4.674, 3.492, 10.107], [3.995, 2.358, 6.41], [5.842, 6.102, 6.449], [2.51, 2.918, 6.018], [4.596, 0.791, 8.793], [4.492, 0.765, 10.36], [0.59, 2.769, 7.764], [10.373, 3.712, 5.467], [2.457, 9.918, 10.799], [10.183, 8.895, 5.118], [8.974, 7.254, 12.935], [6.813, 1.205, 13.76], [7.372, 3.748, 13.573], [10.238, 4.611, 20.885], [5.001, 1.086, 19.009], [8.238, 4.648, 17.633], [3.84, 6.634, 16.64], [1.489, 0.476, 21.178], [6.738, 8.385, 22.275], [3.234, 3.138, 22.277], [6.738, 9.859, 20.886], [4.954, 6.05, 18.973], [10.145, 2.047, 18.594], [6.737, 1.886, 20.692], [1.353, 0.834, 19.07], [5.17, 8.699, 18.892], [4.986, 1.842, 22.65], [1.488, 1.847, 22.65], [2.011, 9.36, 15.345], [6.874, 1.983, 18.477], [10.238, 3.14, 22.278], [3.239, 9.861, 20.892], [10.428, 7.301, 18.558], [6.735, 3.137, 22.277], [10.045, 5.273, 16.835], [1.488, 7.095, 22.651], [10.241, 8.389, 22.279], [4.822, 10.133, 17.506], [3.238, 1.889, 20.692], [6.894, 8.998, 16.909], [4.987, 0.475, 21.177], [4.985, 5.723, 21.171], [6.688, -0.171, 15.072], [6.741, 7.135, 20.688], [6.899, 6.104, 17.075], [8.484, 1.842, 22.649], [1.469, 9.837, 17.433], [8.778, 2.648, 16.868], [3.024, 2.196, 18.561], [8.489, 7.092, 22.644], [1.487, 5.728, 21.175], [6.671, 7.436, 18.608], [1.484, 4.289, 22.704], [8.547, 3.224, 19.147], [1.177, 3.293, 18.038], [6.42, 3.699, 17.744], [4.986, 4.283, 22.698], [2.23, 7.115, 15.257], [1.509, 5.987, 19.08], [10.244, 1.891, 20.694], [3.238, 8.387, 22.277], [2.529, 0.218, 13.146], [9.323, 1.908, 13.997], [1.37, 8.633, 19.11], [8.507, 0.57, 18.702], [8.486, 4.284, 22.7], [8.607, 5.955, 19.063], [10.24, 9.861, 20.891], [3.499, 8.036, 13.792], [8.579, 0.087, 15.831], [6.737, 4.608, 20.885], [3.1, 7.249, 18.542], [10.091, 8.924, 17.151], [4.989, 7.09, 22.644], [3.236, 7.138, 20.69], [10.248, 7.141, 20.691], [1.361, 7.345, 16.994], [8.486, 5.723, 21.173], [8.459, 8.429, 18.864], [3.234, 4.611, 20.889], [8.487, 0.473, 21.178], [4.99, 9.532, 22.702], [8.486, 9.533, 22.703], [1.49, 9.537, 22.707], [5.019, 5.053, 16.933], [10.738, 0.969, 16.854], [0.468, 3.066, 15.45], [6.291, 0.995, 16.749], [3.773, 3.703, 17.671], [3.284, 9.64, 14.224], [3.125, 0.852, 17.172], [0.926, 4.265, 16.479], [9.632, 1.654, 15.664], [6.521, 6.125, 13.072], [3.249, 8.944, 17.465], [8.519, 9.632, 17.495], [5.418, 4.705, 15.046], [2.07, 5.062, 15.565]]}, "run_times": ["melt and quench of 2 cells with the learned potential PET-MAD, 64 runs (157 atoms): 1,964 to 4,456 s each on 4 vCPUs (AMD EPYC, Intel Xeon).", "r²SCAN relaxation, 128 runs (157 atoms): 90 to 927 s each on 16 vCPUs (AMD EPYC, Intel Xeon).", "HSE06 single point, 4 runs (157 atoms): 409 to 701 s each on 16 vCPUs (AMD EPYC)."]}